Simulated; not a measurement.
{"material": "amorphous SiO₂/largely crystalline HfO₂ with an oxide layer of 75% Ge and 25% Dy", "family": "dipole layers between amorphous silica and largely crystalline hafnia", "design": {"dopant": "Dy", "codopant": "Ge", "share": 75}, "added_cations_1e14_per_cm2": {"Dy": 1.81, "Ge": 5.44}, "method": "Learned potentials made this structure. NEP89 quenched the two films, and PET-MAD relaxed them, and then, with every mass set to 25 u, melted the middle of the stack at 5000 K, held it at 3200 K for 4.5 ps, cooled it to 1400 K in 9 ps and then to 100 K, and relaxed it. r²SCAN in our DFT code at 500 eV (PAW, Γ point, dipole correction) then relaxed it for up to 12 steps, towards 0.12 eV/Å. Atoms tagged 0 stayed where the potentials put them, and those tagged 2 moved as one body. The undoped stacks' and crystalline oxides' values were calculated beforehand in our DFT code, with the same PAW files. A threshold shift is the vacuum step of a blank, which is the same stack with a layer of HfO₂, less this stack's. The learned potential is poor for open 4f shells, so it melted Y in place of Dy, and only the DFT relaxation tells the two apart. There Dy is trivalent, with its 4f electrons held in the core, so their levels are left out of the gap.", "check_against_measurements": "This method missed its check: for six elements, differences between mean shifts were 0.32 V off, where 0.25 was allowed and predicting no change gives 0.44. That supports a large change's direction, and not its size. The other quantities are unchecked. Measured with Dy alone, in other stacks: about −0.25 V from a 1 nm cap, of which an unknown share reached the interface (Van Elshocht et al., Journal of Vacuum Science and Technology B 27, 209, 2009). No measured shift was compared for Ge.", "limits": "There is no silicon channel, gate metal or fixed charge, and the layer was put at the interface by hand. The potentials have no explicit long-range electrostatics. PET-MAD's energies favour large dipoles more than r²SCAN's do, so it probably exaggerates differences between layers. The slab's free faces can set its gap. The melt's height is fixed by an assumed volume for each oxide, which the added thickness mostly repeats.", "note": "This is one small glass. Its step scatters from glass to glass by 0.6 to 1.2 V, depending on the layer, so only the mean of many is a prediction. A state's shares are as our DFT code divides it among the atoms, and another division would give other shares.", "caution": "Some of these results are doubtful; see the notes after them.", "zero_of_the_shifts": "The blank only adds HfO₂ to HfO₂, which should shift nothing, yet its vacuum step lies 0.26 ± 0.05 V from that of the stack with no layer, for an unknown cause. So the zero of these shifts is unsure by about that much, and those from the blank were mostly more negative than the measured ones. This layer's mean shift is negative from the blank and positive from the stack with no layer, so the calculation doesn't show which way it moves a threshold.", "threshold_shift_of_all_cells_V": {"mean": -0.14, "standard_error": 0.072, "cells": 127, "mean_from_the_stack_with_no_layer": 0.128}, "r2SCAN": {"vacuum_step_hafnia_less_silica_eV": -1.205, "slab_gap_eV": 3.708, "highest_filled_state_shares": {"O": 0.96, "Si": 0.0, "Hf": 0.01, "Ge": 0.03, "Dy": 0.01}, "lowest_empty_state_shares": {"O": 0.55, "Si": 0.01, "Hf": 0.15, "Ge": 0.27, "Dy": 0.02}, "threshold_shift_V": -0.383, "largest_force_left_eV_per_angstrom": 0.355, "dopants": {"Dy": {"effective_coordination_number": 5.42, "oxygen_bond_angstrom": 2.312, "share_of_its_oxygens_on_Si": 0.09, "share_of_its_oxygens_on_Hf": 0.55}, "Ge": {"effective_coordination_number": 4.01, "oxygen_bond_angstrom": 1.775, "share_of_its_oxygens_on_Si": 0.36, "share_of_its_oxygens_on_Hf": 0.45}}, "Si_O_Si_bridges": 44, "oxygens_on_one_Si": 8, "O_O_bonds": 0}, "structure_from_the_learned_potentials": {"cell_angstrom": [10.5, 10.5, 29.0], "elements": "O Si O O Si O O O O O O O Si Si O O Si Si O O Si O O O O O O Si Si O Si Si O Si Si Si O Si O O O Si Si O O O O O Si Si O O Si Si O O O O O O Si O O O O Si O O O O Si O O O O Hf O O Hf O O O O O O O Hf O O O O O O Hf O O O O Hf O O O Hf Hf O O Hf Hf O O O O O O O O Hf O Hf O Hf Hf O Hf O Hf O Hf O Hf Hf O Hf O O Hf O Hf Hf O O Hf O Hf O O Ge O O O O O Ge O Dy Ge O Ge O Ge O O O Ge O O Dy", "tags": "11101010001001110000010010011111101100010101111100010010000101001011001012222211221111222121212211221211112221111112122212222121211121212221121111111111111111111111111", "positions_angstrom": [[2.103, 5.717, 9.998], [1.816, 6.852, 11.137], [0.896, 4.184, 12.244], [10.174, 3.996, 5.221], [10.009, 1.228, 12.55], [6.128, 1.006, 5.699], [5.503, 1.576, 10.028], [4.032, 7.667, 8.322], [0.287, 7.834, 7.537], [8.171, 8.088, 7.886], [2.082, 9.378, 15.232], [9.475, 1.37, 5.612], [5.433, 10.312, 6.593], [3.05, 4.455, 9.534], [0.328, 7.064, 11.737], [9.651, 9.046, 9.857], [9.619, 8.668, 8.287], [2.504, 10.096, 6.855], [2.319, 4.42, 5.6], [2.261, 8.677, 6.053], [0.765, 8.012, 5.992], [6.996, 6.844, 10.035], [1.303, 0.606, 6.482], [10.314, 9.224, 5.382], [7.26, 9.275, 10.674], [5.412, 8.695, 6.276], [7.575, 3.194, 5.523], [4.819, 3.942, 11.95], [4.888, 9.426, 11.955], [4.365, 4.591, 10.521], [7.132, 7.81, 11.342], [8.576, 10.163, 10.443], [10.179, 4.112, 9.829], [4.936, 7.294, 7.018], [5.445, 1.754, 11.621], [0.723, 3.365, 10.83], [6.409, 2.52, 7.825], [6.594, 1.3, 8.886], [6.242, 6.45, 7.465], [2.122, 3.203, 9.998], [8.523, 5.543, 8.445], [9.82, 7.243, 13.012], [10.264, 0.127, 6.266], [8.045, 0.947, 9.563], [0.212, 1.904, 11.249], [5.703, 0.32, 12.299], [4.755, 4.946, 13.229], [5.753, 8.052, 12.209], [9.132, 2.937, 5.93], [0.816, 5.0, 5.853], [6.099, 10.469, 8.076], [2.175, 8.178, 10.317], [6.217, 2.586, 6.2], [9.75, 4.507, 8.319], [2.796, 6.72, 12.429], [9.269, 3.171, 7.534], [0.504, 5.069, 7.451], [4.152, 6.164, 6.142], [0.719, 6.55, 5.289], [4.382, 9.409, 10.411], [3.755, 4.588, 6.372], [6.286, 3.161, 11.936], [2.544, 9.824, 8.447], [3.454, 4.271, 7.936], [10.118, 8.479, 14.046], [7.463, 6.754, 8.458], [9.114, 2.202, 13.434], [9.114, 0.055, 11.89], [3.888, 0.28, 6.452], [4.923, 3.544, 5.874], [3.33, 8.749, 9.362], [9.679, 10.195, 7.729], [1.16, 7.243, 16.752], [2.705, 2.379, 21.759], [10.48, 2.371, 21.954], [4.11, 7.62, 22.249], [2.738, 0.622, 23.71], [7.989, 0.623, 23.71], [6.119, 5.628, 15.895], [4.688, 9.457, 15.664], [10.473, 5.867, 21.958], [7.983, 4.122, 23.725], [1.29, 4.264, 19.135], [3.334, 1.417, 14.959], [7.357, 4.252, 15.426], [1.286, 7.438, 19.658], [9.356, 4.118, 22.249], [2.734, 4.119, 23.72], [0.299, 0.616, 23.769], [3.646, 9.526, 13.004], [2.697, 5.865, 21.762], [9.402, 5.715, 18.197], [7.947, 5.865, 21.764], [7.64, 5.935, 19.61], [7.956, 2.381, 21.764], [10.48, 9.366, 21.95], [9.111, 0.708, 19.9], [3.751, 7.678, 20.22], [1.447, 2.37, 23.341], [7.986, 7.618, 23.714], [9.106, 7.573, 20.07], [5.545, 7.625, 23.779], [3.023, 7.894, 16.666], [10.444, 0.544, 18.218], [7.276, 0.27, 15.432], [9.151, 4.008, 20.149], [4.11, 4.122, 22.249], [6.698, 2.373, 23.346], [5.226, 9.37, 21.957], [3.829, 2.227, 18.055], [1.085, 9.409, 18.139], [6.463, 5.516, 17.849], [6.636, 4.075, 19.881], [1.291, 0.654, 19.891], [6.611, 7.574, 19.703], [0.295, 7.619, 23.774], [5.21, 3.901, 18.338], [5.549, 0.622, 23.772], [9.361, 7.616, 22.246], [5.542, 4.122, 23.778], [7.673, 9.235, 19.575], [4.115, 0.623, 22.245], [2.734, 7.618, 23.716], [6.693, 5.871, 23.349], [5.231, 2.374, 21.956], [7.72, 2.291, 19.646], [5.223, 5.873, 21.963], [2.457, 9.341, 19.684], [2.704, 9.369, 21.761], [2.742, 6.038, 19.64], [10.376, 7.68, 18.244], [9.194, 2.692, 17.972], [1.446, 9.366, 23.341], [3.522, 6.397, 17.878], [7.956, 9.369, 21.762], [2.404, 2.295, 19.524], [0.292, 4.117, 23.775], [9.366, 0.618, 22.244], [6.696, 9.37, 23.343], [1.303, 2.048, 17.776], [9.074, 9.245, 18.091], [1.442, 5.866, 23.345], [3.804, 4.153, 19.918], [5.1, 0.515, 18.483], [9.946, 5.88, 13.912], [6.425, 9.626, 17.801], [6.521, 9.334, 16.01], [0.242, 3.397, 15.291], [3.819, 0.608, 20.088], [0.676, 0.498, 13.448], [6.531, 0.519, 19.931], [4.031, 2.485, 12.089], [0.483, 4.474, 13.948], [8.324, 7.383, 12.359], [2.563, 2.99, 16.096], [3.392, 5.9, 13.821], [4.591, 4.27, 16.433], [0.395, 9.892, 14.772], [6.792, 7.617, 15.774], [10.089, 4.129, 18.65], [4.036, 6.811, 15.148], [3.669, 9.425, 18.063], [10.201, 0.34, 16.075], [3.533, 10.268, 14.583], [6.356, 2.216, 18.067], [2.193, 4.817, 14.525], [8.485, 2.314, 15.442]]}, "structure_after_r2SCAN": {"cell_angstrom": [10.5, 10.5, 29.0], "elements": "O Si O O Si O O O O O O O Si Si O O Si Si O O Si O O O O O O Si Si O Si Si O Si Si Si O Si O O O Si Si O O O O O Si Si O O Si Si O O O O O O Si O O O O Si O O O O Si O O O O Hf O O Hf O O O O O O O Hf O O O O O O Hf O O O O Hf O O O Hf Hf O O Hf Hf O O O O O O O O Hf O Hf O Hf Hf O Hf O Hf O Hf O Hf Hf O Hf O O Hf O Hf Hf O O Hf O Hf O O Ge O O O O O Ge O Dy Ge O Ge O Ge O O O Ge O O Dy", "tags": "11101010001001110000010010011111101100010101111100010010000101001011001012222211221111222121212211221211112221111112122212222121211121212221121111111111111111111111111", "positions_angstrom": [[2.075, 5.62, 9.857], [1.729, 6.72, 10.991], [0.938, 3.913, 12.099], [10.174, 3.996, 5.221], [10.154, 1.125, 12.332], [6.128, 1.006, 5.699], [5.477, 1.523, 10.01], [4.032, 7.667, 8.322], [0.287, 7.834, 7.537], [8.171, 8.088, 7.886], [1.993, 9.061, 14.996], [9.475, 1.37, 5.612], [5.433, 10.312, 6.593], [3.062, 4.382, 9.499], [0.201, 6.798, 11.492], [9.635, 9.07, 9.867], [9.619, 8.668, 8.287], [2.504, 10.096, 6.855], [2.319, 4.42, 5.6], [2.261, 8.677, 6.053], [0.765, 8.012, 5.992], [6.9, 6.803, 9.981], [1.303, 0.606, 6.482], [10.314, 9.224, 5.382], [7.239, 9.215, 10.672], [5.412, 8.695, 6.276], [7.575, 3.194, 5.523], [4.805, 3.837, 11.92], [4.83, 9.322, 11.902], [4.348, 4.527, 10.519], [7.066, 7.731, 11.294], [8.518, 10.148, 10.44], [10.183, 4.018, 9.789], [4.936, 7.294, 7.018], [5.38, 1.652, 11.601], [0.764, 3.184, 10.666], [6.409, 2.52, 7.825], [6.594, 1.3, 8.886], [6.242, 6.45, 7.465], [2.167, 3.084, 9.857], [8.523, 5.543, 8.445], [9.728, 6.881, 12.802], [10.264, 0.127, 6.266], [8.031, 0.933, 9.549], [0.309, 1.659, 10.958], [5.618, 0.223, 12.285], [4.695, 4.834, 13.206], [5.7, 7.963, 12.155], [9.132, 2.937, 5.93], [0.816, 5.0, 5.853], [6.099, 10.469, 8.076], [2.121, 8.092, 10.26], [6.217, 2.586, 6.2], [9.75, 4.507, 8.319], [2.674, 6.525, 12.284], [9.269, 3.171, 7.534], [0.504, 5.069, 7.451], [4.152, 6.164, 6.142], [0.719, 6.55, 5.289], [4.354, 9.36, 10.362], [3.755, 4.588, 6.372], [6.254, 3.036, 11.942], [2.544, 9.824, 8.447], [3.454, 4.271, 7.936], [10.12, 8.108, 13.8], [7.463, 6.754, 8.458], [9.568, 2.344, 13.242], [8.925, 0.17, 11.9], [3.888, 0.28, 6.452], [4.923, 3.544, 5.874], [3.285, 8.71, 9.342], [9.679, 10.195, 7.729], [0.768, 6.61, 16.217], [2.486, 1.785, 21.256], [10.261, 1.776, 21.45], [3.891, 7.026, 21.746], [2.519, 0.028, 23.206], [7.77, 0.028, 23.207], [5.952, 5.177, 15.412], [4.758, 9.776, 15.525], [10.254, 5.273, 21.455], [7.764, 3.527, 23.221], [1.081, 3.749, 18.551], [2.896, 1.228, 14.606], [7.219, 3.811, 15.003], [1.06, 6.866, 19.154], [9.137, 3.523, 21.746], [2.514, 3.525, 23.216], [0.08, 0.022, 23.265], [3.567, 9.334, 12.898], [2.478, 5.271, 21.258], [9.148, 5.143, 17.707], [7.728, 5.271, 21.26], [7.424, 5.388, 19.116], [7.737, 1.787, 21.26], [10.261, 8.771, 21.447], [8.903, 0.138, 19.429], [3.525, 7.06, 19.724], [1.228, 1.776, 22.838], [7.767, 7.024, 23.211], [8.884, 6.983, 19.577], [5.326, 7.031, 23.276], [2.555, 7.379, 16.359], [10.294, -0.061, 17.809], [7.402, -0.146, 14.998], [8.987, 3.4, 19.63], [3.89, 3.527, 21.745], [6.479, 1.779, 22.843], [5.007, 8.776, 21.454], [3.648, 1.724, 17.564], [0.964, 8.777, 17.585], [6.276, 5.03, 17.376], [6.44, 3.506, 19.378], [1.103, -0.003, 19.445], [6.406, 7.039, 19.218], [0.076, 7.024, 23.27], [5.048, 3.364, 17.838], [5.33, 0.027, 23.268], [9.142, 7.022, 21.743], [5.323, 3.527, 23.274], [7.466, 8.697, 19.087], [3.896, 0.029, 21.742], [2.515, 7.024, 23.213], [6.474, 5.276, 22.846], [5.012, 1.78, 21.453], [7.5, 1.712, 19.137], [5.004, 5.279, 21.459], [2.288, 8.731, 19.21], [2.485, 8.774, 21.257], [2.478, 5.417, 19.162], [10.121, 7.078, 17.772], [8.961, 2.114, 17.461], [1.227, 8.772, 22.838], [3.15, 5.769, 17.39], [7.737, 8.774, 21.258], [2.26, 1.665, 19.075], [0.073, 3.523, 23.272], [9.147, 0.023, 21.74], [6.477, 8.776, 22.84], [1.096, 1.483, 17.425], [8.93, 8.698, 17.632], [1.223, 5.271, 22.842], [3.599, 3.565, 19.438], [4.897, -0.06, 17.851], [9.761, 5.478, 13.612], [6.372, 9.116, 17.324], [6.502, 8.981, 15.53], [0.057, 3.234, 15.35], [3.631, 0.042, 19.543], [0.686, 0.167, 13.14], [6.302, -0.022, 19.388], [3.976, 2.407, 12.033], [0.202, 3.993, 13.738], [8.228, 7.166, 12.245], [2.298, 2.773, 15.866], [3.138, 5.62, 13.662], [4.434, 3.86, 15.96], [0.34, 9.552, 14.447], [6.551, 7.255, 15.214], [9.878, 3.561, 18.091], [3.737, 6.675, 14.886], [3.519, 8.809, 17.618], [10.075, -0.022, 15.693], [3.385, 10.106, 14.445], [6.184, 1.69, 17.506], [1.999, 4.462, 14.298], [8.389, 1.941, 15.189]]}, "notes_on_the_results": {"known_limit": "Where our DFT code holds a lanthanide's 4f shell in the core, it uses pslibrary's PAW files with an added f projector. That projector was set by agreement with VASP, so a repeat in VASP isn't wholly independent. "}, "run_times": ["melt and quench of 2 cells with the learned potential PET-MAD, 64 runs (167 atoms): 2,056 to 4,812 s each on 4 vCPUs (AMD EPYC, Intel Xeon).", "r²SCAN relaxation in our DFT code, 127 runs (167 atoms): 103 to 2,742 s each on 16 vCPUs (AMD EPYC, Intel Xeon).", "HSE06 single point in our DFT code, 4 runs (167 atoms): 572 to 2,752 s each on 16 vCPUs (AMD EPYC, Intel Xeon)."]}